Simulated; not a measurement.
{"step": "Ru(CO)2* → Ru(CO)* + CO*", "covered_by": "O*, 18 in the cell, or 16.7 a nm²", "face": "RuAl(100)", "about": "Part of a network of reactions for the thermal atomic layer deposition of RuAl on itself. The slab was cut from the crystal at rev-vdW-DF2's lattice (a = 2.993 Å), and is 8.8 Å thick, with its lowest 57% of atoms held and Al outermost. In rev-vdW-DF2 it had the lowest surface energy of 8 endings of 5 low-index faces that aren't polar, each in its smallest cell, at chemical potentials midway between those of the film's equilibria with its two neighbouring solids. In rev-vdW-DF2's tests of this slab with Cl, CO and an adatom, a finer k-mesh than the energies' moved an energy of adsorption by up to 0.02 eV (0.9%), a wider cell (where the site was the same) by 0.02 eV (0.9%), and more held layers by 0.02 eV (1.2%), where the percentages are of those energies' mean size.", "method": "Plane-wave PAW DFT in our DFT code. rev-vdW-DF2 made the structures and vibrations, from starts that learned potentials proposed, and r²SCAN+rVV10, optB88-vdW and RPBE are single points on those structures. optB88-vdW is close kin to rev-vdW-DF2, so their agreement shows little. RPBE has no dispersion, so it binds large fragments too weakly, to the slab and to each other. A star marks what is adsorbed. Energies are electronic, with no zero-point energy unless they say so. PET-MAD ran with D3 dispersion. The slab is Al48Ru36, with its lowest 48 atoms held, in a cell of 1.07 nm² by 27.5 Å, with a dipole correction. Its k-mesh is 2×2 shifted for structures and 3×3 for energies, which are extrapolated from a Gaussian smearing of 0.2 eV. Each energy had a search for lower electronic states. rev-vdW-DF2's also tested for a magnet, and the other methods have spin only where it found one. In a bond or a structure the slab's atoms are marked (s) and the layer's (l), and z is from the slab's highest atom under the layer alone. Atoms count as bonded within 1.22 times the sum of their covalent radii plus 0.1 Å, and hollows of different stacking aren't told apart. Wavenumbers are with the slab held still, so by the reduced mass the stretch of a bond to one of its atoms is too low, by up to about half where that atom is much the lighter. The layer is held still too, so the stretch of a heavy atom's bond to one of its light atoms can be several times too low. The layer's copies are spectators, and whatever the equation names is added to them. Every structure has that same count, which stay whole on the slab but are arranged anew, and its energy is taken against the layer alone, as its own search arranged it, which needn't be the lowest way. What is added can squeeze the spectators into the rest of a small cell, which can cost more than on a wide face at this coverage. Only a metal atom that is added, bare or in a complex, may bond to spectators, and not if one of its ligands is their like. Any other bond to one counts as another species, and so as another step. Whether such a layer would form, or last at a process's temperature, isn't tested here. Each reactant and product is at its lowest found, in a cell of its own with the whole layer.", "the_layer_alone_in_rev-vdW-DF2": {"copies_by_their_bonds": {"O to 2 Al and 2 Ru": 6, "O to 2 Al": 6, "O to 3 Al and 1 Ru": 6}, "copies_under_a_slab_atom": 6, "it_rebuilds_the_face": "It moves atoms of the slab by up to about 1.1 Å."}, "search": "The learned potential PET-MAD began 18 scans and 40 guesses with the bonds half made, tried tops in 80 further arrangements of the spectators, and refined the lowest.", "known_errors": ["Against 15 barriers of small molecules on Ru, Rh, Ir and NiAl, derived from measurements (three are those of functionals that match molecular beams, one of them RPBE), the mean absolute error was 0.41 eV (46% of the mean size) in rev-vdW-DF2, 0.50 (55%) in r²SCAN+rVV10, 0.35 (39%) in optB88-vdW and 0.16 (18%) in RPBE. On average rev-vdW-DF2 put the 7 from the gas 0.56 eV (77%) too low, the 5 splittings on the surface 0.29 eV (31%) too low and the 3 recombinations 0.28 eV (22%) too high. In rev-vdW-DF2, 29 differences between them of over 0.2 eV (0.87 on average) were 58% off, and 86% had the right sign. So rev-vdW-DF2 missed our pass mark (0.2 eV and 25%, with differences under 50% off and 85% right in sign). RPBE met it. Trends between faces are barely tested. No measured case had a halogen, a precursor or a large ligand, or was on Mo or a silicide.", "In all 26 whole reactions that were checked against tabulated enthalpies (of metal halides, carbonyls and RuO₄), all four methods put the way from the gaseous precursor to the film too far uphill, by a mean 1.6 to 1.9 eV a molecule (47% to 57% of the mean size). Their spread doesn't show this error, and how it's shared among the steps is unknown.", "That check is of clean faces. Among spectators only two values were checked, water's binding among O on Ru and CO's barrier to burning among O on Rh (with 0.44 of a layer, against the measured 0.5), and the mean absolute error was 0.18 eV (20% of the mean size) in rev-vdW-DF2, 0.33 (37%) in r²SCAN+rVV10, 0.18 (21%) in optB88-vdW and 0.27 (30%) in RPBE. These are too few for a pass.", "A lower arrangement may exist. A fragment that is no step's reactant has seldom had such a start.", "Of 161 random states and tops on covered faces, a search twice as long from another seed found one lower by over 0.1 eV for 29 (18%), by 1.12 eV at most, and only a higher one for 25. It found one for 1 of the 2 that had none.", "In 14 random cases with no spin in the narrower cells, VASP's r²SCAN+rVV10 gave the saddles' heights over their two ends within 0.008 eV of this program's on average (1.0% of their mean size), and 0.04 eV at worst."], "outcome": "Its barrier is unknown, which doesn't show that the step is slow. At the top that was found, a spectator had reacted or been pushed off, or an atom of the slab had left its site. That may mean that the layer leaves it no room or reacts with it, or only that the search failed.", "doubts": ["Some of these results are doubtful; see the notes after them."], "notes_on_the_results": {"doubts": ["Ru(CO)2*, with the layer, moves an atom of the slab by about 1.48 Å, so it doesn't simply lie on the face as that was cut.", "Ru(CO)*, with the layer, moves an atom of the slab by about 1.72 Å, so it doesn't simply lie on the face as that was cut."]}, "run_times": ["a search for a fragment's layers with the learned potential PET-MAD (109 atoms): 3,048 s on 16 vCPUs (AMD EPYC).", "anneals by molecular dynamics, and relaxations with a learned potential, and not DFT (102 atoms): 70 s on one shared H100.", "relaxations with a learned potential, and not DFT (102 atoms): 1 s on one shared H100.", "rev-vdW-DF2 relaxation of a slab in our DFT code (102 atoms): 47 s on 16 vCPUs (AMD EPYC).", "rev-vdW-DF2 single point on a slab in our DFT code, with a search for lower electronic states, 3 runs (102 atoms): 36 to 845 s each on 16 vCPUs (AMD EPYC, Intel Xeon).", "a search for a fragment's poses with the learned potential PET-MAD (89 atoms): 590 s on 16 vCPUs (AMD EPYC).", "a search for a step's saddles with the learned potential PET-MAD, 2 runs (89 to 107 atoms): 1,935 to 2,678 s each on 16 vCPUs (AMD EPYC).", "a search for a fragment's poses among spectators with the learned potential PET-MAD (107 atoms): 2,273 s on 16 vCPUs (Intel Xeon).", "rev-vdW-DF2 search for a saddle and its ends in our DFT code, with the learned potential PET-MAD choosing the steps (107 atoms): 8,007 s on 16 vCPUs (Intel Xeon).", "r²SCAN+rVV10 single point on a slab in our DFT code, with a search for lower electronic states (102 atoms): 321 s on 16 vCPUs (Intel Xeon).", "optB88-vdW single point on a slab in our DFT code, with a search for lower electronic states (102 atoms): 43 s on 16 vCPUs (AMD EPYC).", "RPBE single point on a slab in our DFT code, with a search for lower electronic states (102 atoms): 57 s on 16 vCPUs (AMD EPYC).", "rev-vdW-DF2 single point on a slab in our DFT code, with a search for lower electronic states (107 atoms): 374 s on 32 vCPUs (Intel Xeon).", "r²SCAN+rVV10 single point on a slab in our DFT code, with a search for lower electronic states (107 atoms): 1,943 s on 32 vCPUs (Intel Xeon).", "optB88-vdW single point on a slab in our DFT code, with a search for lower electronic states (107 atoms): 184 s on 32 vCPUs (AMD EPYC).", "RPBE single point on a slab in our DFT code, with a search for lower electronic states (107 atoms): 312 s on 32 vCPUs (AMD EPYC).", "rev-vdW-DF2 force constants of an adsorbate by finite differences in our DFT code (107 atoms): 1,837 s on 16 vCPUs (Intel Xeon)."]}